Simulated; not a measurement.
{"formula": "Fe2TiGe", "space_group": "Fm-3m", "property": "lattice thermal conductivity", "of": {"temperature_K": 600}, "method": {"name": "the phonons' Boltzmann equation with three-phonon, four-phonon and isotope scattering, and wave-like tunnelling between branches, on forces from r²SCAN", "program": "The DFT code, phono3py 4.13 and FourPhonon 1.3, with our own scripts for the force constants", "known_error": "In our test of r²SCAN near 300 K on 44 crystals that are bonded in three dimensions, it lay typically 13% above single crystals' measured values and 50% above polycrystals', and one in ten was off by a factor of 2."}, "notes": ["The conductivity is a mean over directions, for the perfect lattice as it is at 0 K, whether or not that survives to this temperature.", "The force constants were fitted to the forces in 72 randomly displaced supercells, with Born charges found by perturbation theory with r²SCAN.", "The strongest bonds set the cubic forces' share, which says little of a loosely held atom.", "The carriers' medians are weighted by the heat that each mode carries, and that of the free path needn't be the product of the other two. These medians follow whichever modes still carry the heat, so more scattering can raise them.", "Branches are counted from the lowest at each wavevector.", "The phonons' mesh has 3,375 wavevectors, and a listed mode's share of the heat is that of all its equivalent wavevectors together. The modes nearest Γ also stand for the longer waves that the mesh misses, so their shares, and those of the lowest frequencies, depend on the mesh. The four-phonon rates are sampled at random, so the lifetime and share of a mode that is scattered mostly that way can be far off.", "Tunnelling between branches is in the conductivity, and is left out of the shares of the heat and of the medians.", "The grains' walls are taken to scatter every phonon.", "The crystal is taken as perfectly ordered, and any mixing of its elements on one kind of site, as in a solid solution, would usually lower the conductivity, and greatly if their masses differ widely.", "Wavevectors q are in the reciprocal axes of the conventional cell.", "The remaining notes are on the crystal's structure and ground state.", "r²SCAN puts the magnetic metals Cr, Fe and Co too low in energy beside many of their compounds, so one that has been made can seem unstable, most of all where that element is among its competing phases.", "In an intermetallic compound, boride, carbide or silicide of a transition metal, the gap in r²SCAN can be too wide as well as too narrow."], "values": {"conductivity_W_per_m_K": 22, "isotopically_pure_conductivity_W_per_m_K": 25, "conductivity_in_100_nm_grains_W_per_m_K": 18, "frequency_below_which_heat_is_carried_in_100_nm_grains_cm-1": {"50%": 180, "90%": 286}, "percent_of_heat_by_the_lowest_three_branches_in_100_nm_grains": 56, "lattice_thermal_diffusivity_mm2_per_s": 6.6, "isochoric_heat_capacity_MJ_per_m3_K": 3.4, "heat_carriers": {"median_free_path_nm": 19, "median_speed_km_per_s": 2.9, "median_lifetime_ps": 7.0, "percent_of_heat_capacity_that_carries_half_the_heat": 7.7}, "frequency_below_which_heat_is_carried_cm-1": {"50%": 168, "90%": 281}, "percent_of_heat_by_frequency_cm-1": {"0 to 50": 8, "50 to 100": 12, "100 to 150": 18, "150 to 200": 23, "200 to 250": 15, "250 to 300": 20, "over 300": 5}, "percent_of_heat_by_branch": {"1": 20, "2": 19, "3": 22, "4": 6, "5": 4, "6": 7, "7 to 12": 22}, "modes_that_carry_the_most_heat": [{"branch": 3, "at": "q = (1/15, 1/15, 1/15)", "equivalent_wavevectors": 8, "frequency_cm-1": 49, "speed_km_per_s": 7.2, "lifetime_ps": 25, "percent_of_heat": 2.1}, {"branch": 3, "at": "q = (1/3, 1/5, 1/15)", "equivalent_wavevectors": 48, "frequency_cm-1": 155, "speed_km_per_s": 5.8, "lifetime_ps": 8.4, "percent_of_heat": 1.9}, {"branch": 3, "at": "q = (1/5, 1/15, 1/15)", "equivalent_wavevectors": 24, "frequency_cm-1": 91, "speed_km_per_s": 6.8, "lifetime_ps": 8.7, "percent_of_heat": 1.5}, {"branch": 2, "at": "q = (1/15, 1/15, 1/15)", "equivalent_wavevectors": 8, "frequency_cm-1": 28, "speed_km_per_s": 4.2, "lifetime_ps": 48, "percent_of_heat": 1.5}, {"branch": 1, "at": "q = (1/15, 1/15, 1/15)", "equivalent_wavevectors": 8, "frequency_cm-1": 28, "speed_km_per_s": 4.2, "lifetime_ps": 48, "percent_of_heat": 1.5}, {"branch": 3, "at": "q = (2/15, 0, 0)", "equivalent_wavevectors": 6, "frequency_cm-1": 55, "speed_km_per_s": 7.0, "lifetime_ps": 21, "percent_of_heat": 1.3}, {"branch": 3, "at": "q = (4/15, 2/15, 0)", "equivalent_wavevectors": 24, "frequency_cm-1": 121, "speed_km_per_s": 6.5, "lifetime_ps": 8.1, "percent_of_heat": 1.1}, {"branch": 3, "at": "q = (1/5, 1/5, 1/15)", "equivalent_wavevectors": 24, "frequency_cm-1": 118, "speed_km_per_s": 6.5, "lifetime_ps": 7.9, "percent_of_heat": 1.1}], "heat_capacity_weighted_anharmonic_linewidth_percent_of_frequency": 0.4, "cubic_forces_at_classical_thermal_displacements_percent_of_harmonic": 14, "four_phonon_percent_of_heat_carrying_phonons_scattering": 18, "tunnelling_percent_of_conductivity": 1}, "structure": {"cell": {"a": 5.735}, "sites": [["Fe", "8c", 0.25, 0.25, 0.25], ["Ti", "4a", 0, 0, 0], ["Ge", "4b", 0.5, 0.5, 0.5]], "relaxed_in": "r²SCAN", "starting_structure": "a calculated one from the Open Quantum Materials Database"}, "ground_state": {"method": "r²SCAN", "program": "dft", "energy_above_hull_meV_per_atom": 95, "magnetic_order": "none"}, "notes_on_the_results": {"notes": ["The conductivity would be 32% higher without four-phonon scattering, and 4% lower in the relaxation-time approximation.", "Our own correction for the longest sound waves, which phono3py's mesh samples poorly, gives 4% of the conductivity.", "By the fitted force constants, the lowest optical mode at Γ is 246 cm⁻¹, with 69% of its kinetic energy on Ge and 24% on Fe; and the lowest mode of the waves that double the cell, at L, is 178 cm⁻¹, moving the atoms mostly across the wavevector, with 75% of its kinetic energy on Ge and 25% on Fe. A mode can be low because its atoms are heavy, so these shares needn't show which atom is held most loosely.", "A separate calculation of its harmonic spectrum, by frozen waves, found no imaginary mode at its own wavevectors."]}, "run_times": {"this_property": ["Drawing of randomly displaced supercells: 1 s on 4 vCPUs (AMD EPYC).", "r²SCAN single point, 72 runs: from 11 s (20 atoms, 16 k-points) to 54 s (32 atoms, 18 k-points) on 4 vCPUs (Intel Xeon), summing to 33 min.", "r²SCAN single point, 4 runs (32 atoms): from 15 s (36 k-points) to 31 s (48 k-points) on 16 vCPUs (Intel Xeon), summing to 1.7 min.", "r²SCAN DFPT permittivity and Born charges with their ground state (4 atoms, 9×9×9 k-mesh, further k-points of its own for the field's response): 29 s on 4 vCPUs (Intel Xeon).", "phono3py and FourPhonon, phonon Boltzmann transport with three-phonon scattering and randomly sampled four-phonon processes, after a fit of force constants to given forces (4 atoms, 3,375 three-phonon q-points): 2.0 min on 16 vCPUs (AMD EPYC).", "Together these used 3.2 vCPU-hours."]}}